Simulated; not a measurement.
{"formula": "P3N3Br3F3", "space_group": "Cmc2_1", "property": "refractive index and optical absorption", "method": {"name": "r²SCAN+rVV10 by independent particles, moved to HSE06's gap, without excitons, local fields, phonons or spin–orbit coupling", "program": "dft", "known_error": "In our tests on three crystals of molecules or rare-gas atoms the refractive index was 6 to 9% too high, partly because their relaxed cells are denser than the measured ones."}, "notes": ["The onsets rest on HSE06's gap, which is too narrow in such crystals, and leave out excitons, which lower a real edge and so take back much of that error, or reverse it. In our two tests, that gap lay 0.3 and 0.4 eV above the measured edge of absorption.", "The remaining notes are on the crystal's structure and ground state.", "In a crystal of molecules, the gap in r²SCAN+rVV10 was typically 35 to 45% narrower than by G₀W₀ in our tests."], "values": {"refractive_index_at_long_wavelengths": 1.7, "electronic_permittivity": 2.91, "refractive_index_at_589_nm": 1.73, "refractive_index_at_589_nm_by_polarisation": {"along a": 1.74, "along b": 1.73, "along c": 1.72}, "birefringence_at_long_wavelengths": 0.015, "birefringence_at_589_nm": 0.016, "abbe_number": 45, "onset_of_direct_absorption_at_1_per_μm_eV": 6.29, "onset_above_band_gap_eV": 0.35, "onset_of_direct_absorption_at_10_per_μm_eV": 6.74, "direct_absorption_at_589_nm_per_μm": 0, "efficiency_of_an_ideal_solar_cell_0.5_μm_thick_by_direct_absorption_percent": 0.0}, "structure": {"cell": {"a": 12.304, "b": 9.885, "c": 7.771}, "sites": [["P", "4a", 0, 0.1591, 0], ["P", "8b", 0.112, 0.2985, 0.2485], ["N", "4a", 0, 0.346, 0.3283], ["N", "8b", 0.1098, 0.191, 0.0973], ["Br", "4a", 0, 0.2457, 0.7442], ["Br", "8b", 0.2127, 0.4693, 0.1812], ["F", "4a", 0, 0.0065, 0.9555], ["F", "8b", 0.1803, 0.2364, 0.3957]], "relaxed_in": "r²SCAN+rVV10", "starting_structure": "a measured one from the Crystallography Open Database"}, "ground_state": {"method": "r²SCAN+rVV10", "program": "dft", "energy_above_hull_meV_per_atom": 29, "magnetic_order": "none"}, "notes_on_the_results": {"notes": ["Every transition is moved up by 0.95 eV, which makes the least direct gap 5.99 eV, as in HSE06. The band gap in HSE06 is 5.94 eV, and without phonons nothing is absorbed between the two.", "The transition across r²SCAN+rVV10's least direct gap, at Γ, is forbidden or nearly so: its Kane energy 2|p|²/m is under 0.01 eV. The first transition at that point whose mean Kane energy is 1 eV or more lies 0.91 eV higher.", "Direct absorption that is under 1 per μm, but can still matter in a thick piece, begins at the least direct gap of 5.99 eV.", "Some polarisation reaches 1 per μm at 6.24 eV, and at 6.34 eV all of them do, a spread of 0.09 eV. By axis, it is first reached at 6.24 eV along a, 6.30 eV along b and 6.34 eV along c.", "Up to 13 eV, the mean ε₂, smoothed by 0.1 eV, has peaks of 2.2 at 7.0 eV, 3.9 at 8.9 eV, 4.5 at 9.7 eV and 5.3 at 10.4 eV.", "The remaining notes are on the crystal's structure and ground state.", "Its volume ends 7% smaller than in the measured structure from which it began. The calculation leaves out thermal and zero-point expansion."]}, "run_times": {"this_property": ["HSE06 single point with band energies (24 atoms, 3×3×3 k-mesh, bands at 7 k-points): 45 s on 16 vCPUs (AMD EPYC).", "r²SCAN+rVV10 single point with independent-particle optics (24 atoms, 36 k-points, 163 bands, k·p interpolation between the k-points): 1.9 min on 4 vCPUs (AMD EPYC).", "r²SCAN+rVV10 single point with independent-particle optics (24 atoms, 36 k-points, 1 k-point for the optics, 54 empty bands): 71 s on 4 vCPUs (AMD EPYC).", "Together these used 24 vCPU-minutes."]}}